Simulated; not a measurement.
{"formula": "MgCo8", "space_group": "I4/mmm", "property": "relaxed structure and formation energy", "method": {"name": "r²SCAN", "program": "dft", "known_error": "On magnetic metals in our tests, it missed measured formation enthalpies by 0.08 eV per atom and volumes by 2% on average. Its competing phases and elements may have used any of our builds. Put on one zero, their energies agreed within 0.13 meV per atom in nine of ten, but about one magnetic run in fifty ended in another state."}, "notes": ["A learned potential took the relaxation's first steps, and DFT finished it. No distortion of lower symmetry was looked for, except any that an order of spins or orbitals brings, so the crystal may be unstable against one.", "The hull is built from a list of measured and predicted phases of these elements, in the same method. Most of those were relaxed by a learned potential and then loosely by DFT, which in a few left the potential's cell as it was.", "In our tests the cohesive energies of 22 transition metals missed by 0.4 eV per atom on average, and a compound carries its elements' errors in proportion.", "The states at the Fermi level are averaged over about 0.1 eV.", "A label such as Co1 counts that element's sites, in the structure's order.", "The formation energy is relative to hcp Mg and ferromagnetic fcc Co (lower in r²SCAN than its usual form).", "Our list of phases has no other structure of this formula, so none was compared.", "r²SCAN puts the magnetic metals Cr, Fe and Co too low in energy beside many of their compounds, so one that has been made can seem unstable, most of all where that element is among its competing phases. In our tests, the formation energies of CoSb, Co₂P, Zr₂Co, HfCo₂, FeGe, FeSi and Cr₃Si lay about 0.1 to 0.2 eV per atom above measured ones, but those of Pt's alloys with Cr or Fe (CrPt₃, FePt, FePt₃ and Fe₃Pt) lay about as far below.", "r²SCAN can give a metal moments that are too large, or that the real one lacks, and can choose the wrong order."], "values": {"formation_energy_eV_per_atom": 0.074, "energy_above_hull_meV_per_atom": 74, "cohesive_energy_eV_per_atom": 4.32, "band_gap_eV": 0.0, "states_at_fermi_level_per_eV_per_atom": 0.6, "unenhanced_sommerfeld_coefficient_mJ_per_K2_per_mol_of_atoms": 1.42, "density_g_per_cm3": 8.02, "volume_Å3_per_atom": 11.41, "magnetic_order": "ferromagnetic", "kind_of_order_is_decided_in_this_method": true, "net_moment_μB_per_formula_unit": 13.98, "dimensions_of_bonding": 3, "is_polar": false, "nearest_neighbours_Å": {"Co–Co": 2.38, "Mg–Co": 2.59}, "neighbours": {"Mg": "12 Co (4 at 2.59 and 8 at 2.61 Å) [cuboctahedron]", "Co1": "10 Co at 2.38 to 2.68 Å and 2 Mg at 2.61 Å [cuboctahedron]", "Co2": "11 Co at 2.39 to 2.56 Å and 1 Mg at 2.59 Å [cuboctahedron]"}, "shortest_distances_of_other_pairs_Å": {"Mg–Mg": 3.58}, "lowest_mixture_of_other_formulas": [{"formula": "Co", "share_of_atoms": 0.889}, {"formula": "Mg", "share_of_atoms": 0.111}], "energy_above_that_mixture_meV_per_atom": 74}, "structure": {"cell": {"a": 7.569, "c": 3.585}, "sites": [["Mg", "2a", 0, 0, 0], ["Co", "8h", 0.3232, 0.3232, 0], ["Co", "8i", 0.3418, 0, 0]], "relaxed_in": "r²SCAN", "before_relaxation": {"source": "a calculated one from the Alexandria database", "space_group": "I4/mmm", "cell": {"a": 7.604, "c": 3.595}, "sites": [["Mg", "2a", 0, 0, 0], ["Co", "8h", 0.3221, 0.3221, 0], ["Co", "8i", 0.3434, 0, 0]]}}, "run_times": {"relaxation_and_ground_state": ["The learned potential PET-OMat, first guess at the structure, which DFT may not use (9 atoms): 6 s on 4 vCPUs (AMD EPYC).", "r²SCAN single point, 7 runs (9 atoms): from 6 s (81 k-points, spin-polarised) to 35 s (1,029 k-points, spin-polarised) on 4 vCPUs (AMD EPYC), summing to 2.4 min.", "r²SCAN single point, 10 runs (spin-polarised): from 10 s (9 atoms, 648 k-points, light settings) to 36 s (36 atoms, 250 k-points) on 16 vCPUs, summing to 3.3 min.", "r²SCAN relaxation, 5 runs (spin-polarised): from 9 s (9 atoms, 375 k-points, 6 steps) to 37 s (36 atoms, 96 k-points, 7 steps) on 16 vCPUs (AMD EPYC), summing to 95 s.", "r²SCAN single point with band energies (9 atoms, 1,029 k-points, bands at 229 k-points, spin-polarised): 16 s on 16 vCPUs (AMD EPYC).", "Together these used 92 vCPU-minutes."]}}